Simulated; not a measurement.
{"material": "amorphous B₀.₆Si₀.₄O₁.₇ on GaN", "family": "amorphous insulators on GaN and silicon carbide", "design": {"channel": "GaN", "host": "B", "guest": "Si", "share": 0.4, "nitrogen": 0}, "what": "one cell of amorphous B₀.₆Si₀.₄O₁.₇", "formula": "B28O80Si19", "method": "Quenched from the melt with the learned potential PET-MAD, which also gave the vibrations, and relaxed with its cell in r²SCAN (our DFT code). The gap with vibrations is from one snapshot, so its difference from the gap at rest is noisy. A gap is at Γ. It passes over one filled level for every 20 anions, and up to as many empty ones that are spread over fewer than ten atoms. The optical permittivity is from r²SCAN in VASP.", "check_against_measurements": {"summary": "Barriers for holes were compared with 18 photoemission values from three groups, mostly of simple oxides on GaN. A change of insulator within one group's values was 0.63 eV off, against 1.03 eV for predicting no change, but among the metal oxides alone it was hardly better than predicting no change. Barriers for electrons failed the same check (1.6 eV off, no better than no change), and oxynitrides, the interface's own dipole and the other properties are unchecked.", "properties": {"barrier for holes": {"bar": "missed, with an error in a change of 0.63 eV, where 0.5 was allowed and predicting no change gives 1.03", "least_change_taken_as_resolved": "0.65 eV"}}, "failed": {"barrier for electrons": "an error in a change of 1.63 eV, against a bar of 0.50 and 1.60 for predicting no change"}}, "known_limit": "Against 12 measured cases on GaN and SiC, ten of this method's conduction edges were within about 0.8 eV, as often high as low. MgO's was about 3 eV too low, and that of an oxide of Al and Ti 1.5 eV too high. So a change in the barrier for electrons between insulators was no better than predicting none.", "caveats": ["By our own rule, a cell is partly crystallised if its cations' strongest Bragg peak is over half a perfect crystal's. Glassy ones have 0.15 to 0.4 of it, and some lie between.", "The hybrid's gaps of these glasses can miss those of real films by about 2 eV either way. Silica's is 9.9 eV against a measured 8.9 (Afanas'ev and Stesmans, 2000), and MgO's barriers on GaN are 2.3 eV for holes and 0.1 for electrons, against a measured 1.2 and 2.8 (Supardan and colleagues, 2019)."], "quench_ps": 13.8, "partly_crystallised": false, "density_g_cm3": 1.814, "optical_permittivity_zz": 2.012, "gap_ev": {"r2scan": 6.498, "hse06": 7.564, "dielectric_dependent_pbe0": 10.831, "dielectric_dependent_pbe0_with_vibrations": 10.527}, "cations": {"B": {"anions_around": 3.0, "median_bond_angstrom": 1.367}, "Si": {"anions_around": 4.0, "median_bond_angstrom": 1.616}}, "largest_force_left_ev_angstrom": 0.048, "structure_from_learned_potential": {"lattice_angstrom": [[12.334, 0.0, 0.0], [0.0, 12.334, 0.0], [0.0, 0.0, 12.334]], "sites_fractional": [["O", 0.8569, 0.8288, 0.0046], ["Si", 0.0887, 0.2699, 0.9893], ["O", 0.6867, 0.4807, 0.4686], ["B", 0.8895, 0.9298, 0.0366], ["O", 0.3416, 0.3169, 0.8685], ["O", 0.7099, 0.1776, 0.6547], ["O", 0.3073, 0.8163, 0.081], ["O", 0.167, 0.737, 0.4585], ["B", 0.8278, 0.0697, 0.1644], ["B", 0.4493, 0.0619, 0.548], ["O", 0.7136, 0.3469, 0.7454], ["O", 0.1605, 0.9899, 0.9401], ["O", 0.8981, 0.6419, 0.9], ["O", 0.3105, 0.3846, 0.4334], ["Si", 0.5638, 0.9777, 0.9238], ["O", 0.1291, 0.6263, 0.2273], ["B", 0.5416, 0.2928, 0.0785], ["O", 0.0393, 0.1038, 0.8012], ["B", 0.8922, 0.7347, 0.3234], ["B", 0.0159, 0.2811, 0.63], ["B", 0.3558, 0.35, 0.3385], ["Si", 0.6883, 0.7984, 0.3685], ["Si", 0.6321, 0.7724, 0.803], ["Si", 0.8973, 0.7049, 0.0157], ["B", 0.3711, 0.7141, 0.3267], ["B", 0.3868, 0.3761, 0.1505], ["O", 0.6416, 0.0606, 0.9878], ["B", 0.8264, 0.6414, 0.8151], ["O", 0.7256, 0.8407, 0.4868], ["B", 0.6011, 0.4908, 0.929], ["O", 0.3898, 0.9703, 0.5259], ["O", 0.2136, 0.4891, 0.5586], ["O", 0.2407, 0.4385, 0.7639], ["O", 0.0461, 0.501, 0.6891], ["B", 0.2662, 0.7731, 0.4922], ["O", 0.8074, 0.0932, 0.2708], ["O", 0.02, 0.7159, 0.0635], ["O", 0.8372, 0.2673, 0.3958], ["O", 0.5982, 0.8756, 0.3093], ["B", 0.2078, 0.5929, 0.2971], ["O", 0.6393, 0.8825, 0.8744], ["O", 0.9062, 0.629, 0.2943], ["O", 0.854, 0.5947, 0.7174], ["O", 0.734, 0.2314, 0.8992], ["B", 0.7051, 0.3281, 0.8531], ["B", 0.4479, 0.0213, 0.7341], ["Si", 0.1576, 0.4362, 0.6638], ["Si", 0.3775, 0.9277, 0.0915], ["O", 0.7974, 0.3294, 0.5759], ["Si", 0.5284, 0.2278, 0.409], ["O", 0.4063, 0.6681, 0.0052], ["O", 0.4237, 0.2626, 0.3399], ["O", 0.9752, 0.2849, 0.5271], ["O", 0.9545, 0.2509, 0.7177], ["O", 0.3838, 0.931, 0.7146], ["O", 0.4406, 0.9353, 0.2087], ["O", 0.4991, 0.1154, 0.4673], ["O", 0.9718, 0.7857, 0.3808], ["O", 0.4871, 0.2722, 0.983], ["Si", 0.0393, 0.7536, 0.4878], ["O", 0.2949, 0.0307, 0.0729], ["Si", 0.1098, 0.6272, 0.098], ["B", 0.7247, 0.0918, 0.5868], ["Si", 0.9759, 0.6081, 0.6678], ["O", 0.6379, 0.6773, 0.3807], ["O", 0.0331, 0.8545, 0.5733], ["O", 0.9836, 0.2471, 0.9115], ["O", 0.222, 0.6498, 0.0354], ["B", 0.8679, 0.2936, 0.4992], ["O", 0.0237, 0.7135, 0.7298], ["O", 0.8249, 0.6332, 0.0978], ["O", 0.0638, 0.5092, 0.0646], ["O", 0.519, 0.7128, 0.833], ["O", 0.0275, 0.9041, 0.7899], ["O", 0.7254, 0.5244, 0.2535], ["Si", 0.6522, 0.5506, 0.3584], ["O", 0.2812, 0.825, 0.5895], ["O", 0.0374, 0.3245, 0.0971], ["O", 0.4642, 0.0949, 0.6526], ["B", 0.7411, 0.2835, 0.6582], ["B", 0.9917, 0.2025, 0.811], ["O", 0.9832, 0.6445, 0.5399], ["O", 0.4981, 0.0398, 0.8292], ["B", 0.5922, 0.4232, 0.4501], ["O", 0.7119, 0.9939, 0.6356], ["O", 0.8507, 0.8394, 0.6735], ["O", 0.7512, 0.0954, 0.479], ["O", 0.4742, 0.9261, 0.0037], ["O", 0.6111, 0.5845, 0.9916], ["B", 0.3889, 0.3214, 0.9667], ["B", 0.2058, 0.0619, 0.0122], ["O", 0.355, 0.757, 0.4283], ["Si", 0.9821, 0.8326, 0.6927], ["O", 0.8141, 0.1434, 0.0825], ["B", 0.0042, 0.4293, 0.1133], ["B", 0.3518, 0.9074, 0.6102], ["B", 0.2368, 0.4646, 0.4535], ["O", 0.1828, 0.5186, 0.3736], ["O", 0.9505, 0.994, 0.9696], ["O", 0.1622, 0.1647, 0.0234], ["Si", 0.0439, 0.9973, 0.8777], ["B", 0.4978, 0.8566, 0.2639], ["O", 0.6757, 0.4122, 0.9212], ["O", 0.4997, 0.4988, 0.877], ["B", 0.312, 0.7128, 0.0417], ["O", 0.3109, 0.6333, 0.2836], ["O", 0.4547, 0.7538, 0.2667], ["O", 0.6354, 0.2048, 0.336], ["O", 0.337, 0.373, 0.0517], ["O", 0.3269, 0.395, 0.2412], ["B", 0.2456, 0.3695, 0.8502], ["Si", 0.7575, 0.1662, 0.3671], ["O", 0.4957, 0.3554, 0.1573], ["O", 0.5611, 0.3266, 0.4923], ["O", 0.1579, 0.3524, 0.9143], ["Si", 0.8419, 0.558, 0.2031], ["O", 0.6395, 0.2488, 0.095], ["O", 0.86, 0.967, 0.1371], ["Si", 0.7072, 0.1717, 0.0131], ["Si", 0.4992, 0.6245, 0.9277], ["Si", 0.7353, 0.8674, 0.6143], ["O", 0.5383, 0.4774, 0.3646], ["O", 0.1221, 0.3107, 0.6445], ["O", 0.729, 0.6901, 0.8304], ["O", 0.7982, 0.7889, 0.2972], ["O", 0.6389, 0.8021, 0.6755], ["O", 0.914, 0.4512, 0.1744]]}, "structure_after_r2scan": {"lattice_angstrom": [[12.341, 0.594, -0.43], [0.594, 12.936, -0.18], [-0.43, -0.18, 12.179]], "sites_fractional": [["O", 0.8625, 0.814, 0.0171], ["Si", 0.1243, 0.2909, 0.9609], ["O", 0.6942, 0.4537, 0.4301], ["B", 0.894, 0.9065, 0.0592], ["O", 0.3636, 0.3192, 0.8434], ["O", 0.7007, 0.1406, 0.683], ["O", 0.3158, 0.8249, 0.0492], ["O", 0.1686, 0.7794, 0.4709], ["B", 0.8262, 0.0381, 0.1911], ["B", 0.4357, 0.1254, 0.5752], ["O", 0.6888, 0.3088, 0.7688], ["O", 0.1359, 0.0258, 0.945], ["O", 0.9308, 0.6462, 0.8932], ["O", 0.2599, 0.356, 0.4017], ["Si", 0.5746, 0.9603, 0.9322], ["O", 0.1938, 0.6618, 0.2291], ["B", 0.5363, 0.2585, 0.0855], ["O", 0.9398, 0.1106, 0.8556], ["B", 0.9032, 0.744, 0.3203], ["B", 0.9577, 0.2998, 0.6426], ["B", 0.3196, 0.3252, 0.3149], ["Si", 0.6925, 0.7772, 0.3693], ["Si", 0.6407, 0.7544, 0.8011], ["Si", 0.9238, 0.6985, 0.0157], ["B", 0.372, 0.7299, 0.3591], ["B", 0.3797, 0.3581, 0.1387], ["O", 0.6654, 0.0267, 0.9957], ["B", 0.8516, 0.6488, 0.8088], ["O", 0.7289, 0.8202, 0.4907], ["B", 0.606, 0.4721, 0.9387], ["O", 0.3675, 0.0533, 0.5313], ["O", 0.1412, 0.4513, 0.5154], ["O", 0.2464, 0.3983, 0.7063], ["O", 0.082, 0.5421, 0.6958], ["B", 0.2575, 0.8346, 0.4898], ["O", 0.7915, 0.0587, 0.294], ["O", 0.0461, 0.7132, 0.0674], ["O", 0.7885, 0.2387, 0.4066], ["O", 0.5899, 0.8491, 0.3125], ["B", 0.2379, 0.607, 0.3185], ["O", 0.6366, 0.859, 0.8766], ["O", 0.9475, 0.6483, 0.2876], ["O", 0.8785, 0.623, 0.7032], ["O", 0.7293, 0.2036, 0.9265], ["B", 0.6914, 0.2955, 0.8792], ["B", 0.4512, 0.0436, 0.7456], ["Si", 0.1295, 0.4328, 0.6432], ["Si", 0.3823, 0.9253, 0.0811], ["O", 0.7216, 0.2892, 0.5814], ["Si", 0.5036, 0.232, 0.395], ["O", 0.4334, 0.6786, 0.9973], ["O", 0.3879, 0.2357, 0.3237], ["O", 0.9023, 0.3149, 0.5432], ["O", 0.9217, 0.2338, 0.7164], ["O", 0.3847, 0.9696, 0.7043], ["O", 0.4291, 0.9173, 0.2093], ["O", 0.4849, 0.1902, 0.5149], ["O", 0.967, 0.808, 0.3806], ["O", 0.4931, 0.2554, 0.9785], ["Si", 0.0404, 0.7855, 0.4932], ["O", 0.3023, 0.0304, 0.0561], ["Si", 0.1542, 0.6387, 0.1026], ["B", 0.7017, 0.066, 0.6017], ["Si", 0.0006, 0.6424, 0.6683], ["O", 0.6637, 0.658, 0.3771], ["O", 0.0137, 0.8796, 0.5814], ["O", 0.0129, 0.268, 0.8917], ["O", 0.2521, 0.658, 0.0271], ["B", 0.802, 0.2833, 0.5098], ["O", 0.0325, 0.7446, 0.7386], ["O", 0.8634, 0.6212, 0.0874], ["O", 0.1267, 0.5201, 0.0829], ["O", 0.5383, 0.6901, 0.8221], ["O", 0.0156, 0.9337, 0.7949], ["O", 0.7867, 0.5268, 0.253], ["Si", 0.6874, 0.5409, 0.3317], ["O", 0.2603, 0.9137, 0.5653], ["O", 0.0875, 0.3474, 0.0736], ["O", 0.4612, 0.1292, 0.6861], ["B", 0.7066, 0.2452, 0.6785], ["B", 0.9598, 0.205, 0.821], ["O", 0.0051, 0.6771, 0.5409], ["O", 0.5065, 0.0344, 0.844], ["B", 0.5975, 0.4228, 0.3766], ["O", 0.6656, 0.974, 0.6293], ["O", 0.8413, 0.8538, 0.6853], ["O", 0.7377, 0.0729, 0.4992], ["O", 0.4901, 0.9234, 0.0141], ["O", 0.6317, 0.5655, 0.99], ["B", 0.4, 0.3173, 0.9502], ["B", 0.2135, 0.0806, 0.9987], ["O", 0.3476, 0.8109, 0.4314], ["Si", 0.9734, 0.8567, 0.7013], ["O", 0.8193, 0.1127, 0.1119], ["B", 0.0654, 0.4458, 0.1143], ["B", 0.3382, 0.9782, 0.5985], ["B", 0.1979, 0.4465, 0.424], ["O", 0.1869, 0.5282, 0.3553], ["O", 0.9551, 0.9642, 0.0015], ["O", 0.2051, 0.1872, 0.9936], ["Si", 0.0119, 0.0091, 0.9016], ["B", 0.4863, 0.8393, 0.2684], ["O", 0.6669, 0.3806, 0.9469], ["O", 0.5037, 0.4942, 0.8815], ["B", 0.3332, 0.7214, 0.0251], ["O", 0.3323, 0.6358, 0.37], ["O", 0.4407, 0.7467, 0.2808], ["O", 0.6011, 0.1577, 0.3444], ["O", 0.3445, 0.3725, 0.0311], ["O", 0.31, 0.3807, 0.22], ["B", 0.2618, 0.3611, 0.81], ["Si", 0.7293, 0.1325, 0.3831], ["O", 0.4839, 0.3163, 0.1643], ["O", 0.5376, 0.3498, 0.4093], ["O", 0.1784, 0.3625, 0.8776], ["Si", 0.8938, 0.5642, 0.203], ["O", 0.6298, 0.202, 0.1139], ["O", 0.8644, 0.9392, 0.1622], ["Si", 0.7108, 0.1371, 0.0321], ["Si", 0.5185, 0.6165, 0.9221], ["Si", 0.7221, 0.8571, 0.6175], ["O", 0.5752, 0.4874, 0.2859], ["O", 0.052, 0.3435, 0.6655], ["O", 0.7482, 0.6791, 0.834], ["O", 0.7954, 0.7746, 0.2947], ["O", 0.6434, 0.7841, 0.6738], ["O", 0.9819, 0.4658, 0.1829]]}, "run_times": ["r²SCAN and HSE06 on the channel's crystal in our DFT code (4 atoms): 11 s on 16 vCPUs (Intel Xeon).", "melt, quench and vibrations of the glass with PET-MAD, 6 runs (127 atoms): 986 to 2,256 s each on 4 vCPUs (AMD EPYC, Intel Xeon).", "r²SCAN relaxation of the glass in our DFT code, 6 runs (127 atoms): 187 to 671 s each on 16 vCPUs (AMD EPYC).", "levels of the glass in our DFT code, once with HSE06 and twice with dielectric-dependent PBE0, 6 runs (127 atoms): 265 to 367 s each on 16 vCPUs (AMD EPYC, Intel Xeon).", "melt and quench of the insulator on the channel with PET-MAD, 10 runs (312 atoms): 804 to 2,173 s each on 16 vCPUs (AMD EPYC, Intel Xeon).", "r²SCAN relaxation of the stack in our DFT code, 10 runs (402 atoms): 399 to 2,012 s each on 16 vCPUs (AMD EPYC, Intel Xeon)."]}